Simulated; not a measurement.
{"formula": "CsLi2TeI", "space_group": "I4mm", "property": "band gap", "method": {"name": "HSE06, without phonons or spin–orbit coupling, but for the values that name the coupling", "program": "dft", "known_error": "In our tests on 150 semiconductors to which it gave 1 to 4 eV, HSE06 missed the measured gap by 0.3 eV on average, and was up to about 1 eV too narrow in ionic ones."}, "notes": ["HSE06's band edges were sought on its k-mesh, at points where the ground state's bands lie at or near their edges, and where its own levels pointed to a narrower gap. So a place that symmetry doesn't fix is usually taken from those bands, and is only rough.", "The change that spin–orbit coupling makes to the gap is from HSE06 made self-consistent with it.", "In our tests on 16 gaps under 4 eV, HSE06 with the coupling was 0.2 eV narrower than measured on average, and it can be 1 eV narrower in an ionic crystal.", "Coordinates of k are in the reciprocal axes of the conventional cell."], "values": {"band_gap_eV": 3.63, "gap_type": "indirect", "valence_top_at": "near k = (0.4, 0, 1)", "conduction_bottom_at": "zone-boundary point k = (0, 0, 1)", "least_direct_gap_eV": 3.73, "least_direct_gap_at": "zone-boundary point k = (0, 0, 1)", "band_gap_with_spin_orbit_eV": 3.44, "least_direct_gap_with_spin_orbit_eV": 3.48}, "structure": {"cell": {"a": 4.654, "c": 15.233}, "sites": [["Cs", "2a", 0, 0, 0], ["Li", "4b", 0, 0.5, 0.2295], ["Te", "2a", 0, 0, 0.639], ["I", "2a", 0, 0, 0.3441]], "relaxed_in": "r²SCAN+rVV10", "starting_structure": "a calculated one from the Alexandria database"}, "ground_state": {"method": "r²SCAN+rVV10", "program": "dft", "energy_above_hull_meV_per_atom": 55, "band_gap_eV": 3.2, "band_gap_with_spin_orbit_eV": 3.03, "magnetic_order": "none"}, "run_times": {"this_property": ["HSE06 single point with band energies, 2 runs (5 atoms, 32 k-points): 7 s (bands at 2 k-points) and 9 s (bands at 1 k-point) on 16 vCPUs (Intel Xeon).", "HSE06+SOC single point with band energies (5 atoms, 32 k-points, bands at 1 k-point): 32 s on 16 vCPUs (Intel Xeon).", "Together these used 13 vCPU-minutes."]}}